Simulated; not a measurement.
{"formula": "Ba5RhAu2O", "space_group": "Cmc2_1", "property": "band gap", "method": {"name": "HSE06, without phonons or spin–orbit coupling", "program": "dft", "known_error": "In our tests HSE06 closed several narrow gaps, of up to 0.3 eV, and an optical one of 0.75 eV. A zero can also be false where the real crystal has a lower symmetry."}, "notes": ["The calculation keeps the crystal's symmetry, so it could miss a gap that needs orbitals or charges to order, or atoms to pair."], "values": {"band_gap_eV": 0.0, "band_gap_with_spin_orbit_eV": null}, "structure": {"cell": {"a": 4.517, "b": 19.558, "c": 13.894}, "sites": [["Ba", "4a", 0, 0.0051, 0], ["Ba", "4a", 0, 0.1546, 0.2457], ["Ba", "4a", 0, 0.1792, 0.6158], ["Ba", "4a", 0, 0.2104, 0.9121], ["Ba", "4a", 0, 0.4612, 0.2359], ["Rh", "4a", 0, 0.2991, 0.2674], ["Au", "4a", 0, 0.3722, 0.5613], ["Au", "4a", 0, 0.3899, 0.9163], ["O", "4a", 0, 0.05, 0.6527]], "relaxed_in": "r²SCAN", "starting_structure": "a calculated one from the Alexandria database"}, "ground_state": {"method": "r²SCAN", "program": "dft", "energy_above_hull_meV_per_atom": 36, "band_gap_eV": 0.0, "band_gap_with_spin_orbit_eV": 0.0, "magnetic_order": "none"}, "notes_on_the_results": {"notes": ["HSE06 with spin–orbit coupling wasn't run, since so plain a metal would have no gap with it either."]}, "run_times": {"this_property": ["HSE06 single point with band energies (18 atoms, 24 k-points, bands at 9 k-points): 2.1 min on 32 vCPUs (Intel Xeon).", "HSE06 single point (18 atoms, 24 k-points): 42 s on 32 vCPUs (Intel Xeon).", "Together these used 90 vCPU-minutes."]}}